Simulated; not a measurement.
{"formula": "Rb3SmDy2Se6", "space_group": "C2/m", "property": "relaxed structure and formation energy", "method": {"name": "r²SCAN+rVV10", "program": "our DFT code"}, "notes": ["A learned potential took the relaxation's first steps, and DFT finished it. No distortion of lower symmetry was looked for, except any that an order of spins or orbitals brings, so the crystal may be unstable against one.", "The hull is built from a list of measured and predicted phases of these elements, in the same method. Most of those were relaxed by a learned potential and then loosely by DFT, which in a few left the potential's cell as it was.", "A label such as Rb1 counts that element's sites, in the structure's order.", "The formation energy is relative to bcc Rb, rhombohedral Sm, hcp Dy (taken without spin, though weak 5d moments would lower that metal by about 20 meV per atom in r²SCAN with 4f frozen) and trigonal Se.", "Our list of phases has no other structure of this formula, so none was compared.", "Sm and Dy are calculated as trivalent, with their 4f electrons held in the core, so those moments and levels are left out. Their PAW files are pslibrary's, regenerated with an added f projector that was set by agreement with VASP.", "Holding 4f in the core leaves false steps in formation energy from one lanthanide to the next. The energy above the hull mostly cancels these steps. A frozen 4f shell overstates the lanthanides' contraction. In our r²SCAN tests against measured cells, insulators' volumes were typically 2% too large with Pr or Nd and 1 to 2% too small with Dy to Tm, against 0.5% too large with Y, La or Lu. Sm's empty 4f level may really lie below the conduction band, and narrow the gap.", "The gap in r²SCAN+rVV10 is usually too narrow, unless a real 4f level lies inside it."], "structure": {"cell": {"a": 7.305, "b": 12.651, "c": 8.266, "beta": 107.14}, "sites": [["Rb", "2a", 0, 0, 0], ["Rb", "4g", 0, 0.3346, 0], ["Sm", "2d", 0, 0.5, 0.5], ["Dy", "4h", 0, 0.1668, 0.5], ["Se", "4i", 0.2276, 0, 0.6982], ["Se", "8j", 0.2355, 0.3308, 0.6987]], "relaxed_in": "r²SCAN+rVV10", "before_relaxation": {"source": "a calculated one from the Alexandria database", "space_group": "C2/m", "cell": {"a": 7.396, "b": 12.811, "c": 8.374, "beta": 107.14}, "sites": [["Rb", "2a", 0, 0, 0], ["Rb", "4g", 0, 0.3343, 0], ["Sm", "2d", 0, 0.5, 0.5], ["Dy", "4h", 0, 0.1668, 0.5], ["Se", "4i", 0.2271, 0, 0.6964], ["Se", "8j", 0.2348, 0.3308, 0.6967]]}}, "values": {"formation_energy_eV_per_atom": -2.038, "energy_above_hull_meV_per_atom": 1, "band_gap_eV": 2.21, "gap_is_direct": false, "least_direct_gap_eV": 2.67, "density_g_per_cm3": 5.48, "volume_Å3_per_atom": 30.42, "magnetic_order_without_4f_moments": "none", "dimensions_of_bonding": 3, "is_polar": false, "nearest_neighbours_Å": {"Dy–Se": 2.88, "Sm–Se": 2.93, "Rb–Se": 3.38}, "neighbours": {"Rb1": "6 Se (2 at 3.38 and 4 at 3.42 Å) [RbSe₆ octahedron, angles 76 to 104°]", "Rb2": "6 Se (2 at 3.39, 2 at 3.41 and 2 at 3.42 Å) [RbSe₆ octahedron, angles 76 to 104°]", "Sm": "6 Se at 2.93 Å [SmSe₆ octahedron, angles 86 to 94°]", "Dy": "6 Se at 2.88 Å [DySe₆ octahedron, angles 86 to 93°]", "Se1": "2 Dy at 2.88 Å, 1 Sm at 2.93 Å and 3 Rb (1 at 3.38 and 2 at 3.41 Å)", "Se2": "2 Dy at 2.88 Å, 1 Sm at 2.93 Å and 3 Rb (1 at 3.39 and 2 at 3.42 Å)"}, "lowest_mixture_of_other_formulas": [{"formula": "RbDySe2", "space_group": "R-3m", "share_of_atoms": 0.667, "formation_energy_eV_per_atom": -2.041, "structure_is_by_analogy": true}, {"formula": "RbSmSe2", "space_group": "R-3m", "share_of_atoms": 0.333, "formation_energy_eV_per_atom": -2.035, "structure_is_from": "the Materials Project"}], "energy_above_that_mixture_meV_per_atom": 1}, "notes_on_the_results": {"notes": ["Through its 6 Se, Sm shares edges with 6 Dy. Through its 6 Se, Dy shares edges with 3 Sm and 3 Dy. That count leaves out Rb.", "No moments survive from a start with parallel spins.", "The band gap is indirect, from Γ to the zone-boundary point k = (0, 1, 0). The least direct gap lies at a point near k = (0, 0.89, 0). Here k is in the reciprocal axes of the conventional cell."], "on_the_method": {"known_error": "On compounds with a large volume per atom in our tests, it missed measured formation enthalpies by 0.06 eV per atom and volumes by 1.7% on average. Its competing phases and elements may have used any of our builds. Put on one zero, their energies agreed within 0.13 meV per atom in nine of ten, but about one magnetic run in fifty ended in another state."}}, "run_times": {"relaxation_and_ground_state": ["The learned potential PET-OMat, first guess at the structure, which DFT may not use (12 atoms): 11 s on 4 vCPUs (AMD EPYC).", "Our DFT code, r²SCAN+rVV10 single point (12 atoms, 30 k-points, spin-polarised): 47 s on 4 vCPUs (Intel Xeon).", "Our DFT code, r²SCAN+rVV10 single point (12 atoms, 5×5×5 k-mesh): 9 s on 16 vCPUs (Intel Xeon).", "Our DFT code, r²SCAN+rVV10 relaxation (12 atoms, 30 k-points, 5 steps): 31 s on 16 vCPUs (Intel Xeon).", "Our DFT code, r²SCAN+rVV10 single point with band energies, 3 runs (12 atoms, 24 k-points): from 6 s (bands at 36 k-points) to 13 s (bands at 61 k-points) on 16 vCPUs (Intel Xeon), summing to 31 s.", "Together these used 23 vCPU-minutes."]}}